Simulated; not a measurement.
{"formula": "C8H16O6S4Sn", "space_group": "C2/c", "property": "orbital make-up of the electronic states", "method": {"name": "r²SCAN+rVV10, with Löwdin's projections of the states", "program": "our DFT code", "known_error": "In our tests on 61 crystals, our DFT code and VASP agreed within 0.05 eV on a centre and 1 point on a share nine times in ten, but another choice of orbitals often changes a share by 10 to 60% of itself, and typically moves a centre by 0.1 eV, or by 0.3 for an early metal's d and 0.7 for a metal's p."}, "notes": ["Our DFT code projects the states on free atoms' orbitals, made orthogonal by Löwdin's method, and our own script averages over energy, so counts and shares are approximate.", "A shell's centre is the mean energy of the middle 80% of its filled states, over all its element's atoms, and its marks are the means around their 10% and 90% points. Its count includes its share of the bonds, so a formally empty shell has one too.", "Energies are from the valence-band top, and states are counted down to −12 eV, or −17 for Sn 5s. A shell may have gaps between its marks, so its centre is a mean and needn't be a level. Weight in a distant band can pull a mark far out, and the centre too.", "The shares of the highest filled and the lowest empty state are means over any states that are degenerate with them. Those within 0.3 eV can differ, since a flatter band nearby can outweigh that state.", "The rest of the states lies in shells that aren't named, such as most elements' outer s, or in no orbital, as between the atoms.", "These states are calculated without spin–orbit coupling, which would split Sn 5p.", "The remaining notes are on the crystal's structure and ground state.", "In a crystal of molecules, the gap in r²SCAN+rVV10 was typically 35 to 45% narrower than by G₀W₀ in our tests."], "caution": "Some of these results are doubtful; see the notes after them.", "structure": {"cell": {"a": 13.335, "b": 8.088, "c": 14.622, "beta": 106.19}, "sites": [["Sn", "4e", 0, 0.1978, 0.25], ["H", "8f", 0.0997, 0.1525, 0.5342], ["H", "8f", 0.0969, 0.4202, 0.7563], ["H", "8f", 0.13, 0.2186, 0.7211], ["H", "8f", 0.1363, 0.3984, 0.6496], ["H", "8f", 0.1468, 0.2022, 0.0543], ["H", "8f", 0.198, 0.1468, 0.4743], ["H", "8f", 0.2219, 0.3719, 0.9275], ["H", "8f", 0.2551, 0.3305, 0.1137], ["C", "8f", 0.0934, 0.3495, 0.4362], ["C", "8f", 0.1148, 0.1687, 0.4651], ["C", "8f", 0.1458, 0.3509, 0.7213], ["C", "8f", 0.2262, 0.204, 0.1014], ["O", "8f", 0.0375, 0.3861, 0.3508], ["O", "8f", 0.1333, 0.4553, 0.4955], ["O", "8f", 0.1615, 0.2425, 0.2548], ["S", "8f", 0.0413, 0.0101, 0.3853], ["S", "8f", 0.2227, 0.1149, 0.2117]], "relaxed_in": "r²SCAN+rVV10", "starting_structure": "a measured one from the Crystallography Open Database"}, "values": {"filled_shells": {"Sn 5s": {"electrons_per_atom": 0.9, "centre_eV": -7.74, "lower_mark_eV": -11.8, "upper_mark_eV": -3.0}, "Sn 5p": {"electrons_per_atom": 1.3, "centre_eV": -5.43, "lower_mark_eV": -10.3, "upper_mark_eV": -1.4}, "H 1s": {"electrons_per_atom": 0.6, "centre_eV": -5.38, "lower_mark_eV": -9.0, "upper_mark_eV": -3.2}, "C 2p": {"electrons_per_atom": 2.9, "centre_eV": -5.27, "lower_mark_eV": -8.1, "upper_mark_eV": -2.7}, "O 2p": {"electrons_per_atom": 4.7, "centre_eV": -3.56, "lower_mark_eV": -7.6, "upper_mark_eV": -0.9}, "S 3p": {"electrons_per_atom": 3.5, "centre_eV": -2.78, "lower_mark_eV": -6.7, "upper_mark_eV": -0.1}}, "shares_within_0.3_eV_of_the_valence_band_top_percent": {"S 3p": 75, "O 2p": 13, "C 2p": 5, "H 1s": 4, "Sn 5p": 1, "the rest": 2}, "shares_within_0.3_eV_of_the_conduction_band_bottom_percent": {"Sn 5s": 36, "S 3p": 31, "O 2p": 13, "H 1s": 3, "C 2p": 2, "the rest": 15}, "shares_of_the_highest_filled_state_percent": {"S 3p": 75, "O 2p": 12, "C 2p": 6, "H 1s": 4, "the rest": 3}, "shares_of_the_lowest_empty_state_percent": {"Sn 5s": 37, "S 3p": 28, "O 2p": 11, "H 1s": 4, "C 2p": 2, "the rest": 17}}, "ground_state": {"method": "r²SCAN+rVV10", "program": "our DFT code", "energy_above_hull_meV_per_atom": 171, "magnetic_order": "none"}, "notes_on_the_results": {"notes": ["What a shell has below the lowest energy that is counted, as in the 2s bands of N, O and F, is left out, so its count can be short. That limit may run through a band here, so the marks and centres of Sn 5p may depend on it."]}, "run_times": {"this_property": ["Our DFT code, r²SCAN+rVV10 single point with density of states (70 atoms, 48 k-points, 256-point k-mesh for the density of states): 3.0 min on 16 vCPUs (Intel Xeon)."]}}